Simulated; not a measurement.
{"formula": "TiP2S6", "space_group": "R3", "property": "orbital make-up of the electronic states", "method": {"name": "r²SCAN+rVV10, with Löwdin's projections of the states", "program": "our DFT code", "known_error": "In our tests on 61 crystals, our DFT code and VASP agreed within 0.05 eV on a centre and 1 point on a share nine times in ten, but another choice of orbitals often changes a share by 10 to 60% of itself, and typically moves a centre by 0.1 eV, or by 0.3 for an early metal's d and 0.7 for a metal's p."}, "notes": ["Our DFT code projects the states on free atoms' orbitals, made orthogonal by Löwdin's method, and our own script averages over energy, so counts and shares are approximate.", "A shell's centre is the mean energy of the middle 80% of its filled states, over all its element's atoms, and its marks are the means around their 10% and 90% points. Its count includes its share of the bonds, so a formally empty shell has one too.", "Energies are from the valence-band top, and states are counted down to −17 eV. A shell may have gaps between its marks, so its centre is a mean and needn't be a level. Weight in a distant band can pull a mark far out, and the centre too.", "The shares of the highest filled and the lowest empty state are means over any states that are degenerate with them. Those within 0.3 eV can differ, since a flatter band nearby can outweigh that state.", "The rest of the states lies in shells that aren't named, such as most elements' outer s, or in no orbital, as between the atoms. Most metals' empty p shells aren't projected on, so their neighbours' counts and shares take in part of that weight.", "The remaining notes are on the crystal's structure and ground state.", "The gap in r²SCAN+rVV10 is typically 20 to 30% too narrow, by our tests."], "structure": {"cell": {"a": 6.004, "c": 19.084}, "sites": [["Ti", "3a", 0, 0, 0], ["P", "3a", 0, 0, 0.2764], ["P", "3a", 0, 0, 0.3897], ["S", "9b", 0.0105, 0.3701, 0.7501], ["S", "9b", 0.0117, 0.6396, 0.5829]], "relaxed_in": "r²SCAN+rVV10", "starting_structure": "a calculated one from the Alexandria database"}, "values": {"filled_shells": {"Ti 3d": {"electrons_per_atom": 2.6, "centre_eV": -2.43, "lower_mark_eV": -7.3, "upper_mark_eV": -0.8}, "P 3p": {"electrons_per_atom": 2.9, "centre_eV": null, "lower_mark_eV": null, "upper_mark_eV": -2.6}, "S 3p": {"electrons_per_atom": 4.5, "centre_eV": -2.4, "lower_mark_eV": -5.9, "upper_mark_eV": -0.6}}, "shares_within_0.3_eV_of_the_valence_band_top_percent": {"S 3p": 90, "P 3p": 3, "Ti 3d": 2, "the rest": 4}, "shares_within_0.3_eV_of_the_conduction_band_bottom_percent": {"Ti 3d": 75, "S 3p": 17, "P 3p": 4, "the rest": 4}, "shares_of_the_highest_filled_state_percent": {"S 3p": 92, "P 3p": 3, "Ti 3d": 1, "the rest": 4}, "shares_of_the_lowest_empty_state_percent": {"Ti 3d": 71, "S 3p": 18, "P 3p": 5, "the rest": 6}}, "ground_state": {"method": "r²SCAN+rVV10", "program": "our DFT code", "energy_above_hull_meV_per_atom": 0, "magnetic_order": "none"}, "notes_on_the_results": {"notes": ["Part of P 3p lies far down, among the s bands, which pull its lower mark down to −13.1 eV, and can pull its centre too, which comes out at −7.22 eV, so neither is given as a value."]}, "run_times": {"this_property": ["Our DFT code, r²SCAN+rVV10 single point with density of states (9 atoms, 5×5×5 k-mesh, 11×11×11 k-mesh for the density of states): 19 s on 16 vCPUs (AMD EPYC)."]}}